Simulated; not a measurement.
{"formula": "PuCu6Al6", "space_group": "Immm", "property": "Bader charges", "method": {"name": "r²SCAN, with Bader's analysis of the density", "program": "our DFT code", "known_error": "In our tests on over 100 crystals, our DFT code's and VASP's mean charges of an element differed by 0.01 e in the median, and by about 0.3 e at most, in perchlorates, where our DFT code's match a calculation with all the electrons."}, "notes": ["Sites are numbered by element in the order of the structure's list, and are given only where an element's atoms differ by 0.05 e or more.", "A Bader charge is not an oxidation state: in a salt it's usually smaller, and in an alloy it also counts how the atoms share the space.", "Our own script averages the atoms' charges, and gives any maximum of the density on a bond between two like atoms of a non-metal or metalloid to those atoms.", "Electrons between the atoms, as in an electride, count as an atom's unless the density has a maximum there.", "The values leave out spin–orbit coupling.", "The remaining notes are on the crystal's structure and ground state.", "A partly filled 5f shell has several states in r²SCAN, and a calculation can end in one that is up to 0.1 eV per atom above the lowest, with another gap and another ranking of the magnetic orders. In our tests, r²SCAN's volumes for metals with moments on plutonium ran from 6% too small to 10% too large.", "The ground state's moments on plutonium are the spins alone, without the orbital moments that spin–orbit coupling brings. The real moments on plutonium, and their order, may be quite different, and in many such metals they vanish.", "DFT can miss strong correlation in the 5f bands of plutonium, so the real states at the Fermi level may be quite different.", "r²SCAN can give a metal moments that are too large, or that the real one lacks, and can choose the wrong order."], "values": {"mean_charges_e": {"Pu": 1.03, "Cu": -0.98, "Al": 0.8}, "charges_of_unlike_sites_e": {"Cu1": -0.79, "Cu2": -1.07, "Al1": 0.68, "Al2": 0.82, "Al3": 0.92}, "mean_basin_volumes_Å3": {"Pu": 20.8, "Cu": 16.0, "Al": 11.7}}, "structure": {"cell": {"a": 4.985, "b": 8.596, "c": 8.722}, "sites": [["Pu", "2a", 0, 0, 0], ["Cu", "4h", 0, 0.2681, 0.5], ["Cu", "8k", 0.25, 0.25, 0.25], ["Al", "4g", 0, 0.3456, 0], ["Al", "4i", 0, 0, 0.3485], ["Al", "4j", 0.5, 0, 0.2034]], "relaxed_in": "r²SCAN", "starting_structure": "a calculated one from the Alexandria database"}, "ground_state": {"method": "r²SCAN", "program": "our DFT code", "energy_above_hull_meV_per_atom": 0, "magnetic_order": "antiferromagnetic"}, "run_times": {"this_property": ["Our DFT code, r²SCAN single point with Bader charges (26 atoms, 300 k-points, spin-polarised): 79 s on 16 vCPUs (AMD EPYC)."]}}